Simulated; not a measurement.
{"formula": "Rb10Au4Se", "space_group": "R-3m", "property": "orbital make-up of the electronic states", "method": {"name": "r²SCAN, with Löwdin's projections of the states", "program": "our DFT code", "known_error": "In our tests on 61 crystals, our DFT code and VASP agreed within 0.05 eV on a centre and 1 point on a share nine times in ten, but another choice of orbitals often changes a share by 10 to 60% of itself, and typically moves a centre by 0.1 eV, or by 0.3 for an early metal's d and 0.7 for a metal's p."}, "notes": ["Our DFT code projects the states on free atoms' orbitals, made orthogonal by Löwdin's method, and our own script averages over energy, so counts and shares are approximate.", "A shell's centre is the mean energy of the middle 80% of its filled states, over all its element's atoms, and its marks are the means around their 10% and 90% points. Its count includes its share of the bonds, so a formally empty shell has one too.", "Energies are from the Fermi level, and states are counted down to −12 eV, or −17 for Rb 4p and Se 4p. A shell may have gaps between its marks, so its centre is a mean and needn't be a level. Weight in a distant band can pull a mark far out, and the centre too.", "Densities of states are of both spins, and are converged to about 5%, except beside narrow peaks and in dips. Those at the Fermi level are averaged over about 0.1 eV, so beside a steep edge they take in its tail.", "The empty d shell of Rb isn't projected on, though those of Ca, Sr and Ba are. So the other atoms' figures take in part of that weight, and can read up to about a fifth higher than they would beside one of those three.", "These states are calculated without spin–orbit coupling, which would split Au 5d, Rb 4p and Se 4p.", "The remaining notes are on the crystal's structure and ground state.", "r²SCAN can give a metal moments that are too large, or that the real one lacks, and can choose the wrong order."], "caution": "Some of these results are doubtful; see the notes after them.", "values": {"filled_shells": {"Rb 4p": {"electrons_per_atom": 6.0, "centre_eV": -13.27, "lower_mark_eV": -13.4, "upper_mark_eV": -13.1}, "Au 5d": {"electrons_per_atom": 9.9, "centre_eV": -4.17, "lower_mark_eV": -4.2, "upper_mark_eV": -4.1}, "Se 4p": {"electrons_per_atom": 5.4, "centre_eV": -2.61, "lower_mark_eV": -2.8, "upper_mark_eV": -2.5}}, "states_at_the_fermi_level_per_eV_per_atom": 0.6, "mean_states_per_eV_per_atom_in_ranges_from_the_fermi_level": {"−1.5 to 0 eV": 0.18, "−0.3 to 0 eV": 0.4, "0 to 0.3 eV": 0.75, "0 to 1.5 eV": 0.65}, "shares_at_the_fermi_level_percent": {"Se 4p": 1, "the rest": 99}, "states_at_the_fermi_level_per_eV_per_atom_of_its_element": {"Au 5d": 0.006, "Se 4p": 0.1}}, "structure": {"cell": {"a": 5.794, "c": 72.429}, "sites": [["Rb", "6c", 0, 0, 0.0478], ["Rb", "6c", 0, 0, 0.1501], ["Rb", "6c", 0, 0, 0.25], ["Rb", "6c", 0, 0, 0.3481], ["Rb", "6c", 0, 0, 0.4494], ["Au", "6c", 0, 0, 0.2002], ["Au", "6c", 0, 0, 0.3977], ["Se", "3a", 0, 0, 0]], "relaxed_in": "r²SCAN", "starting_structure": "a calculated one from the Alexandria database"}, "ground_state": {"method": "r²SCAN", "program": "our DFT code", "energy_above_hull_meV_per_atom": 45, "magnetic_order": "ferromagnetic", "kind_of_order_is_decided_in_this_method": false}, "notes_on_the_results": {"notes": ["Within 1.5 eV of the Fermi level the density of states, per eV and atom and averaged over about 0.1 eV, is highest (1.30) at the upper end of that range. Unaveraged, it is under 0.002, as in a gap or a very light band, from about −2.38 to −0.78 eV.", "The rest of the states lies in shells that aren't named, such as most elements' outer s, or in no orbital, as between the atoms. At the Fermi level it is so large that the named shells are a poor description. Most metals' empty p shells aren't projected on, so their neighbours' counts and shares take in part of that weight.", "The remaining notes are on the crystal's structure and ground state.", "The magnetic order is undecided, since the lowest states are too close to rank with confidence."]}, "run_times": {"this_property": ["Our DFT code, r²SCAN single point with density of states, 2 runs (15 atoms, 13×13×13 k-mesh for the density of states, spin-polarised): 13 min (7×7×7 k-mesh) and 20 min (11×11×11 k-mesh) on 16 vCPUs (Intel Xeon)."]}}